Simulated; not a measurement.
{"material": "P6₃mc MoN(10-10) on Pm-3m TmTl(100)", "family": "joints between two conductors", "design": {"substrate": "TmTl", "film": "MoN", "fit": 1}, "method": "One abrupt interface between two stoichiometric slabs in vacuum, at 0 K, with the film strained to the substrate. Indices are on the axes of each space group's standard setting. Each crystal was relaxed beforehand in r²SCAN+rVV10 in VASP. The learned potential PET-MAD ranked its faces and endings, and with D3 chose the arrangement, and but for magnetic metals and some other magnets set the film's thinning and inner displacements and each slab's far face, which DFT holds as they are. r²SCAN+rVV10 in our DFT code (PAW, 480 eV, dipole correction) relaxed up to 6 Å on each side of the interface, and the same atoms of each slab alone, for up to three pairs of endings. The values are those of the pair with the highest work of separation less the cost of its two cuts, which is the potential's less what the bare slabs gain in DFT.", "check_against_measurements": {"summary": "The works were compared with published values for 30 pairs. The 6 pairs of solid elements, whose values rest on estimated surface energies, were 0.27 J/m² off (root mean square), but the 24 of a metal on a carbide, nitride or boride, mostly measured as liquid drops and then raised by 28% (the median by which the solid metals' calculated surface energies exceed their liquids' measured surface tensions), were 1.3 J/m² too high on average, and their differences hardly beat predicting none (1.15 against 1.26 J/m²). The work functions of 41 faces, nearly all of elements, were 0.31 eV off, and 0.11 eV too low on average. Works between other compounds, and the distance, are unchecked. About a fifth of the library was added after this comparison: most of its magnets, ordered alloys and semimetals, every crystal of over 24 atoms, and those with Pr, Nd or a noble gas.", "properties": {"work of separation": {"bar": "missed, with an error in a change of 1.18 J/m², against a bar of 0.45 and 1.44 for predicting no change", "least_change_taken_as_resolved": "1.45 J/m²"}, "contact potential": {"bar": "missed, with an error in a change of 0.41 eV, against a bar of 0.30 and 0.82 for predicting no change", "least_change_taken_as_resolved": "0.45 eV"}}}, "known_limit": "Where our DFT code holds a lanthanide's 4f shell in the core, it uses pslibrary's PAW files with an added f projector. That projector was set by agreement with VASP, so a repeat in VASP isn't wholly independent.", "warnings": ["The 4f electrons of Tm are held in the core, as for a trivalent atom, by pslibrary's PAW files with an added f projector that was set by agreement with VASP.", "Nothing tests how far the two crystals would react in time, or whether this interface could be grown. Other faces, endings or oxygen contents can give very different values."], "substrate": {"formula": "TmTl", "space_group": "Pm-3m", "lattice_lengths_A": [3.707, 3.707, 3.707], "face": "(100)", "cells_in_the_ending": 1, "outer_planes_before_relaxing": "Tm, Tl at 1.9 Å", "on_the_relaxed_bare_face": "each element's outermost atom lies at a depth of 0.0 Å for Tm and 1.7 Å for Tl", "bare_work_function_eV": 3.51}, "film": {"formula": "MoN", "space_group": "P6_3mc", "lattice_lengths_A": [5.733, 5.733, 5.637], "face": "(10-10)", "cells_in_the_ending": 1, "outer_planes_before_relaxing": "N₂, Mo₄ at 0.8 Å, N₂ at 1.7 Å, N₂ at 2.5 Å", "on_the_relaxed_bare_face": "each element's outermost atom lies at a depth of 0.0 Å for N and 0.7 Å for Mo", "note": "The lattice lengths are the unstrained crystal's, and the bare levels the strained film's.", "bare_work_function_eV": 4.23}, "fit": "2 cells of MoN(10-10) on 5 of TmTl(100), with [1-21-3] along [012], in 68.7 Å² and 136 atoms; the film is strained by +4.0% and +2.2% in the plane and −2.3% along its normal", "values": {"work_of_separation_J_per_m2": 3.7, "shortest_distance_across_A": 2.22, "contact_potential_eV": 0.72}, "standard_errors": {"contact_potential_eV": 0.01}, "definitions": {"work_of_separation_J_per_m2": "The energy to part the interface into two relaxed slabs, with the film still strained.", "shortest_distance_across_A": "The shortest distance between an atom of the substrate and one of the film.", "contact_potential_eV": "The film's work function less the substrate's, on the bare faces that join.", "standard_errors": "Rough allowances for tied endings, a field in a slab, charge in r²SCAN's bands or a semimetal's gap on the k-mesh. They aren't statistical, and leave out the method's own error."}, "search": ["the learned potential PET-MAD, with D3's dispersion, relaxed 64 placings of 4 pairs of endings, and has a work of separation of 3.57 J/m² for this one", "TmTl ends, before relaxing and in one cell of its face, in Tm, Tl at 1.9 Å", "MoN ends, before relaxing and in one cell of its face, in N₂, Mo₄ at 0.8 Å, N₂ at 1.7 Å, N₂ at 2.5 Å", "the potential has no spin, and was given Y in place of Tm"], "other_endings": ["in the same DFT with MoN ending in another arrangement of the same planes, which ranks 0.00 J/m² behind: contact potential +0.73 eV and work of separation 3.69 J/m², with a bare work function of 4.24 eV for MoN and N–Tm nearest across (its joined cell's furthest atom, of Tm, moved 0.33 Å)", "another pair of endings ties with the first, in this ranking or in the potential's alone, so its values could have come first"], "bonding": "shortest distance across 2.22 Å (N–Tm, the film's atom first); contacts within 1.17 times their covalent radii and 0.7 Å of both atoms' shortest: N–Tm 14.6 per nm² at 2.22–3.00 Å, Mo–Tm 8.7 per nm² at 2.71–3.04 Å", "structure": {"cell_A": [[3.707, 7.415, 0.0], [-7.415, 3.707, 0.0], [0.0, 0.0, 43.2]], "symbols": "Tl Tm Tl Tm Tl Tm Tl Tm Tl Tm Tl Tm Tl Tm Tl Tm Tl Tm Tl Tm Tl Tm Tl Tm Tl Tm Tl Tm Tl Tm Tl Tm Tl Tm Tl Tm Tl Tm Tl Tm N N Mo Mo Mo Mo N N N N Mo Mo Mo Mo N N N N Mo Mo Mo Mo N N N N Mo Mo Mo Mo N N N N Mo Mo Mo Mo N N N N Mo Mo Mo Mo N N N N Mo Mo Mo Mo N N N N Mo Mo Mo Mo N N N N Mo Mo Mo Mo N N N N Mo Mo Mo Mo N N N N Mo Mo Mo Mo N N N N Mo Mo Mo Mo N N", "substrate_atoms": 40, "positions_from_the_learned_potential_A": [[-1.85, 5.56, 7.33], [-3.71, 3.71, 9.09], [-1.85, 5.57, 10.96], [-3.71, 3.71, 12.92], [-1.85, 5.56, 14.77], [-3.67, 3.68, 16.72], [-1.88, 5.44, 18.79], [-3.78, 3.68, 20.96], [-1.85, 9.27, 7.33], [-3.71, 7.41, 9.09], [-1.85, 9.27, 10.96], [-3.71, 7.41, 12.92], [-1.85, 9.27, 14.77], [-3.71, 7.41, 16.79], [-1.9, 9.43, 18.71], [-3.7, 7.41, 20.62], [-5.56, 5.56, 7.33], [-7.41, 3.71, 9.09], [-5.55, 5.57, 10.96], [0.0, 0.0, 12.92], [-5.56, 5.56, 14.77], [3.66, 7.44, 16.72], [-5.52, 5.4, 18.71], [-7.34, 3.75, 20.96], [1.85, 5.56, 7.33], [0.0, 3.71, 9.09], [1.86, 5.57, 10.96], [0.0, 3.71, 12.92], [1.85, 5.56, 14.77], [0.05, 3.72, 16.79], [1.89, 5.68, 18.8], [0.14, 3.55, 20.65], [-1.85, 1.85, 7.33], [0.0, 7.41, 9.09], [-1.85, 1.86, 10.96], [0.0, 7.41, 12.92], [-1.85, 1.85, 14.77], [-0.05, 7.4, 16.8], [-1.85, 1.86, 18.73], [-0.13, 7.59, 20.63], [0.04, 5.58, 35.87], [2.8, 6.53, 35.87], [-1.75, 6.36, 35.19], [0.96, 7.37, 35.09], [1.84, 4.83, 35.19], [-2.79, 9.36, 35.09], [-0.91, 8.38, 34.75], [-1.82, 1.87, 34.75], [1.44, 5.97, 33.6], [-1.39, 5.2, 33.6], [-2.18, 3.27, 32.87], [-1.46, 9.7, 32.85], [-0.34, 7.04, 32.85], [2.24, 7.89, 32.86], [0.46, 8.92, 32.08], [-2.26, 7.81, 32.08], [2.81, 6.51, 31.23], [0.03, 5.59, 31.22], [0.99, 7.45, 30.53], [-1.86, 6.5, 30.31], [-0.93, 3.73, 30.53], [-3.65, 2.82, 30.31], [-1.82, 1.89, 29.62], [-0.89, 8.36, 29.64], [-3.18, 10.58, 28.79], [1.4, 6.17, 28.78], [-1.21, 9.8, 28.01], [-2.41, 3.23, 27.99], [2.5, 7.94, 27.98], [-0.56, 6.93, 28.0], [-0.45, 2.44, 27.22], [0.53, 8.74, 27.21], [0.04, 5.55, 26.38], [2.79, 6.54, 26.35], [-1.78, 6.55, 25.66], [0.91, 7.4, 25.54], [1.95, 4.65, 25.65], [-2.83, 9.32, 25.47], [-0.92, 8.45, 24.82], [-1.8, 1.84, 24.84], [1.4, 5.98, 23.91], [-1.39, 5.18, 23.91], [-2.04, 3.24, 23.23], [-1.59, 9.63, 23.14], [-0.42, 7.02, 23.34], [2.05, 7.89, 23.22], [0.41, 9.05, 22.35], [-2.22, 7.72, 22.37], [-5.53, 3.72, 35.87], [-2.76, 4.68, 35.87], [0.11, 0.8, 35.19], [-4.6, 5.51, 35.09], [-3.72, 2.98, 35.19], [-0.94, 3.8, 35.09], [0.95, 2.82, 34.75], [-3.68, 7.43, 34.75], [-4.12, 4.12, 33.6], [-3.24, 10.76, 33.6], [-4.03, 8.83, 32.87], [0.4, 4.14, 32.85], [-5.91, 5.18, 32.85], [-3.32, 6.04, 32.86], [-5.1, 7.07, 32.08], [-0.41, 2.25, 32.08], [-2.75, 4.66, 31.23], [-5.53, 3.74, 31.22], [-4.58, 5.6, 30.53], [-0.01, 0.94, 30.31], [-2.78, 9.29, 30.53], [1.91, 4.67, 30.31], [-3.68, 7.45, 29.62], [0.96, 2.8, 29.64], [-1.33, 5.02, 28.79], [-4.16, 4.32, 28.78], [0.64, 4.24, 28.01], [-4.27, 8.79, 27.99], [-3.07, 6.09, 27.98], [-6.12, 5.08, 28.0], [-2.32, 8.03, 27.21], [-5.02, 6.86, 27.2], [-5.52, 3.69, 26.34], [-2.76, 4.69, 26.36], [0.1, 0.97, 25.61], [-4.64, 5.51, 25.47], [-3.62, 2.82, 25.61], [-0.96, 3.73, 25.54], [0.96, 2.8, 24.82], [-3.67, 7.4, 24.79], [-4.1, 4.08, 23.8], [-3.29, 10.77, 23.8], [-4.1, 8.84, 23.24], [0.43, 4.16, 23.34], [-5.82, 5.23, 23.14], [-3.3, 6.01, 23.24], [-5.19, 7.14, 22.37], [-0.39, 2.09, 22.36]], "relaxed_positions_A": [[-1.85, 5.56, 7.33], [-3.71, 3.71, 9.09], [-1.85, 5.57, 10.96], [-3.71, 3.71, 12.92], [-1.85, 5.56, 14.77], [-3.67, 3.69, 16.59], [-1.85, 5.43, 18.55], [-3.77, 3.6, 20.54], [-1.85, 9.27, 7.33], [-3.71, 7.41, 9.09], [-1.85, 9.27, 10.96], [-3.71, 7.41, 12.92], [-1.85, 9.27, 14.77], [-3.7, 7.42, 16.73], [-1.94, 9.4, 18.41], [-3.71, 7.41, 20.34], [-5.56, 5.56, 7.33], [-7.41, 3.71, 9.09], [-5.55, 5.57, 10.96], [0.0, 0.0, 12.92], [-5.56, 5.56, 14.77], [3.67, 7.44, 16.59], [-5.48, 5.43, 18.41], [-7.35, 3.82, 20.53], [1.85, 5.56, 7.33], [0.0, 3.71, 9.09], [1.86, 5.57, 10.96], [0.0, 3.71, 12.92], [1.85, 5.56, 14.77], [0.08, 3.72, 16.69], [1.86, 5.69, 18.55], [0.27, 3.5, 20.34], [-1.85, 1.85, 7.33], [0.0, 7.41, 9.09], [-1.85, 1.86, 10.96], [0.0, 7.41, 12.92], [-1.85, 1.85, 14.77], [-0.07, 7.4, 16.69], [-1.85, 1.86, 18.41], [-0.27, 7.63, 20.33], [0.01, 5.56, 35.5], [2.77, 6.52, 35.49], [-1.78, 6.35, 34.82], [0.93, 7.35, 34.71], [1.81, 4.81, 34.82], [-2.82, 9.35, 34.72], [-0.93, 8.36, 34.38], [-1.85, 1.86, 34.38], [1.41, 5.96, 33.22], [-1.42, 5.18, 33.22], [-2.21, 3.26, 32.49], [-1.49, 9.68, 32.48], [-0.37, 7.02, 32.48], [2.21, 7.88, 32.48], [0.43, 8.91, 31.71], [-2.29, 7.8, 31.71], [2.78, 6.5, 30.86], [-0.0, 5.58, 30.84], [0.96, 7.44, 30.16], [-1.89, 6.49, 29.94], [-0.96, 3.71, 30.16], [-3.68, 2.8, 29.93], [-1.85, 1.87, 29.25], [-0.92, 8.34, 29.27], [-3.21, 10.56, 28.41], [1.37, 6.16, 28.4], [-1.24, 9.78, 27.63], [-2.44, 3.21, 27.61], [2.47, 7.93, 27.61], [-0.59, 6.92, 27.63], [-0.48, 2.41, 26.83], [0.5, 8.73, 26.83], [0.01, 5.56, 26.01], [2.77, 6.5, 25.98], [-1.83, 6.47, 25.28], [0.92, 7.46, 25.18], [1.87, 4.67, 25.27], [-2.78, 9.27, 25.1], [-0.94, 8.4, 24.39], [-1.85, 1.86, 24.4], [1.42, 5.96, 23.51], [-1.4, 5.18, 23.51], [-2.04, 3.28, 22.83], [-1.62, 9.65, 22.75], [-0.37, 6.98, 22.96], [2.05, 7.86, 22.83], [0.42, 9.1, 21.87], [-2.17, 7.69, 21.92], [-5.55, 3.71, 35.5], [-2.79, 4.66, 35.49], [0.08, 0.79, 34.82], [-4.63, 5.5, 34.71], [-3.75, 2.96, 34.82], [-0.96, 3.78, 34.72], [0.92, 2.8, 34.38], [-3.71, 7.42, 34.38], [-4.15, 4.1, 33.22], [-3.27, 10.75, 33.22], [-4.06, 8.82, 32.49], [0.37, 4.12, 32.48], [-5.93, 5.17, 32.48], [-3.35, 6.02, 32.48], [-5.13, 7.06, 31.71], [-0.44, 2.24, 31.71], [-2.78, 4.64, 30.86], [-5.56, 3.72, 30.84], [-4.6, 5.58, 30.16], [-0.03, 0.93, 29.94], [-2.81, 9.27, 30.16], [1.88, 4.65, 29.93], [-3.7, 7.43, 29.25], [0.93, 2.78, 29.27], [-1.36, 5.0, 28.41], [-4.19, 4.3, 28.4], [0.61, 4.22, 27.63], [-4.3, 8.77, 27.61], [-3.09, 6.07, 27.61], [-6.15, 5.06, 27.63], [-2.35, 8.0, 26.82], [-5.05, 6.85, 26.82], [-5.55, 3.71, 25.98], [-2.76, 4.64, 25.98], [0.03, 0.9, 25.23], [-4.65, 5.57, 25.1], [-3.71, 2.83, 25.23], [-0.93, 3.68, 25.18], [0.95, 2.73, 24.38], [-3.7, 7.42, 24.36], [-4.12, 4.08, 23.45], [-3.29, 10.76, 23.46], [-4.09, 8.89, 22.85], [0.39, 4.16, 22.97], [-5.78, 5.19, 22.75], [-3.32, 5.96, 22.85], [-5.24, 7.15, 21.92], [-0.42, 2.02, 21.86]], "largest_force_eV_per_A": 0.06}, "run_times": ["structure search with the learned potential PET-MAD and D3 (136 atoms): 260 s on 16 vCPUs (Intel Xeon).", "r²SCAN+rVV10 relaxation of a slab in our DFT code, 5 runs (40 to 136 atoms): 48 to 1,893 s each on 16 vCPUs (AMD EPYC, Intel Xeon).", "r²SCAN+rVV10 single point of a slab in our DFT code, 5 runs (40 to 136 atoms): 30 to 284 s each on 16 vCPUs (AMD EPYC, Intel Xeon)."]}